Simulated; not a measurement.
{"formula": "ScZrCu", "space_group": "C2/m", "property": "electric field gradients and quadrupole couplings", "method": {"name": "r²SCAN", "program": "dft", "known_error": "In our tests on 74 crystals, none a known magnet or with a U, 83 quadrupole couplings lay typically 10% from the measured ones, but small ones can be far off, and in four salts with nearly degenerate d orbitals Fe's Mössbauer splittings were mostly 1.6 to 3 times too large."}, "notes": ["The gradients are for atoms at rest. Vzz is the tensor's principal value of largest size. A coupling is the size of eQVzz/h, for the isotope's tabulated quadrupole moment Q (Stone, IAEA, INDC(NDS)-0833, 2021).", "The gradients are those of the magnetic state, whose order, uneven filling of the orbitals or slight distortion can give a site a gradient or an asymmetry that the structure's symmetry forbids. Where it makes a site's atoms differ, the largest is given. An NQR line leaves out the hyperfine field of that order, which would split it."], "caution": "Some of these results are doubtful; see the notes after them.", "structure": {"cell": {"a": 11.735, "b": 3.192, "c": 6.403, "beta": 104.43}, "sites": [["Sc", "4i", 0.1406, 0, 0.0707], ["Zr", "4i", 0.1603, 0, 0.5869], ["Cu", "4i", 0.4922, 0, 0.7214]], "relaxed_in": "r²SCAN", "starting_structure": "a calculated one from the Alexandria database"}, "values": {"sites": {"Sc": {"Vzz_1e21_V_per_m2": -0.92, "asymmetry": 0.69, "isotope": "45Sc", "quadrupole_coupling_size_MHz": 4.91, "highest_NQR_line_MHz": 0.999}, "Zr": {"Vzz_1e21_V_per_m2": 3.16, "asymmetry": 0.12, "isotope": "91Zr", "quadrupole_coupling_size_MHz": 13.4, "highest_NQR_line_MHz": 4.02}, "Cu": {"Vzz_1e21_V_per_m2": -2.51, "asymmetry": 0.28, "Vzz_axis": "at 69° to its shortest bond (to Sc)", "isotope": "63Cu", "quadrupole_coupling_size_MHz": 13.3, "highest_NQR_line_MHz": 6.75}}}, "ground_state": {"method": "r²SCAN", "program": "dft", "energy_above_hull_meV_per_atom": 61, "magnetic_order": "ferromagnetic", "kind_of_order_is_decided_in_this_method": false}, "notes_on_the_results": {"notes": ["By Löwdin's projections, Cu's d orbitals hold 9.68 electrons, and dxy + dx²−y² − (dxz + dyz)/2 − dz² is 0.00, with z along the axis of Vzz. These counts move charge from anions to cations, so they compare only between sites with like neighbours, and to about 0.03 electron. A positive imbalance makes Vzz more positive, but uneven p orbitals, which aren't counted, often outweigh it.", "At Sc and Zr, a coarser mesh of k-points may change the gradient by up to a quarter, or by 0.04 × 10²¹ V/m² where it is small.", "The remaining notes are on the crystal's structure and ground state.", "The magnetic order is undecided, since a rougher run with opposed spins, which are slight within the atomic spheres, ended near or below parallel spins and wasn't followed up. DFT often gives a metal weak moments that the real one lacks, so this one's may not be real."]}, "run_times": {"this_property": ["r²SCAN single point with electric field gradients, 2 runs (6 atoms, spin-polarised): 42 s (1,600 k-points) and 77 s (3,888 k-points) on 16 vCPUs (AMD EPYC).", "r²SCAN single point (6 atoms, 960 k-points, spin-polarised): 28 s on 16 vCPUs (AMD EPYC).", "Together these used 39 vCPU-minutes."]}}